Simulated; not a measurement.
{"formula": "DyH2I", "space_group": "R-3m", "property": "refractive index and optical absorption", "method": {"name": "r²SCAN+rVV10 by independent particles, moved to HSE06's gap, without excitons, local fields, phonons or spin–orbit coupling", "program": "our DFT code", "known_error": "We have no test with 4f electrons held in the core, and in our tests on 54 other crystals with direct gaps over 1.2 eV, it missed the refractive index measured below the gap by 3% on average."}, "notes": ["Local fields would lower the index and the absorption most for light polarised perpendicular to its layers. In our tests on four layered semiconductors, that index less the one within the layers was 0.2 to 0.6 too high, so a large birefringence may be half the real one, and a small one many times too small or of the wrong sign. If p, d or f levels of I form a band edge, spin–orbit coupling mixes them, which can shrink the spread between polarisations. The 4f electrons of Dy are held in the core, so every transition from or to them is missing, and the real crystal can absorb light below these onsets.", "The onsets share the error of HSE06's gap. In our tests on six semiconductors with 4f electrons in the core, HSE06's gap was narrower than the measured one, mostly an edge of absorption, by 0.35 eV on average and by up to 0.6.", "The remaining notes are on the crystal's structure and ground state.", "Dy is calculated as trivalent, with its 4f electrons held in the core, so their moment and levels are left out. Its PAW file is pslibrary's, regenerated with an added f projector that was set by agreement with VASP.", "The gap in r²SCAN+rVV10 is typically 20 to 30% too narrow, by our tests.", "The ground state's values with spin–orbit coupling are our DFT code's without it, plus the changes that VASP finds in r²SCAN, since our DFT code can't add it with our PAW files that hold 4f electrons in the core."], "caution": "Some of these results are doubtful; see the notes after them.", "values": {"refractive_index_at_long_wavelengths": 2.42, "electronic_permittivity": 5.84, "refractive_index_at_589_nm": 2.61, "refractive_index_at_589_nm_by_polarisation": {"across c": 2.66, "along c": 2.48}, "birefringence_at_long_wavelengths": 0.086, "birefringence_at_589_nm": 0.182, "abbe_number": null, "onset_of_direct_absorption_at_1_per_μm_eV": 2.68, "onset_above_band_gap_eV": 0.41, "onset_of_direct_absorption_at_10_per_μm_eV": 2.68, "direct_absorption_at_589_nm_per_μm": 0, "efficiency_of_an_ideal_solar_cell_0.5_μm_thick_by_direct_absorption_percent": 7.5}, "structure": {"cell": {"a": 3.834, "c": 33.013}, "sites": [["Dy", "6c", 0, 0, 0.1191], ["H", "6c", 0, 0, 0.186], ["H", "6c", 0, 0, 0.457], ["I", "6c", 0, 0, 0.2795]], "relaxed_in": "r²SCAN+rVV10", "starting_structure": "a calculated one, made by putting other elements into a structure from the Materials Project or the Crystallography Open Database and relaxing it with the learned potential PET-OMat"}, "ground_state": {"method": "r²SCAN+rVV10", "program": "our DFT code", "energy_above_hull_meV_per_atom": 2, "magnetic_order_without_4f_moments": "none"}, "notes_on_the_results": {"notes": ["Every transition is moved up by 0.42 eV, which makes the least direct gap 2.68 eV, as in HSE06. The band gap in HSE06 is 2.27 eV, and without phonons nothing is absorbed between the two.", "The transition across r²SCAN+rVV10's least direct gap, at Γ, is allowed: its Kane energy 2|p|²/m is 10.06 eV, as a mean over polarisations (15 across c and 0.00 along c). That is summed over the 2 transitions within about 0.03 eV of the lowest.", "Some polarisation reaches 1 per μm at 2.68 eV, and at 2.81 eV all of them do, a spread of 0.13 eV. By axis, it is first reached at 2.68 eV across c and 2.81 eV along c.", "Up to 10 eV, the mean ε₂, smoothed by 0.1 eV, has peaks of 2.3 at 2.8 eV, 7.3 at 4.9 eV and 8.8 at 6.7 eV.", "The mean index rises by 0.3018 from 656 to 486 nm, for an Abbe number of 5.3, which doesn't count, since the crystal absorbs at or near those wavelengths.", "Sunlight (AM1.5G) offers 9.4 mA/cm² above the band gap of 2.27 eV, of which a film 500 nm thick on a mirror, with no reflection at its front, absorbs 4.2 by direct transitions. With only the radiative loss of a perfect absorber with that gap, a film's efficiency would be 7.5%. With so indirect a gap a real film also absorbs with a phonon's help, as silicon does, and could be far more efficient.", "Spin–orbit coupling, which is left out, narrows the least direct gap by an estimated 0.07 eV, and may move the onsets by as much."]}, "run_times": {"this_property": ["Our DFT code, HSE06 single point with band energies (8 atoms, 100 k-points, bands at 2 k-points): 45 s on 16 vCPUs (Intel Xeon).", "Our DFT code, r²SCAN+rVV10 single point with independent-particle optics (8 atoms, 128 k-points, 69 bands, k·p interpolation between the k-points): 44 s on 4 vCPUs (Intel Xeon).", "Our DFT code, r²SCAN+rVV10 single point with independent-particle optics (8 atoms, 128 k-points, 1 k-point for the optics, 23 empty bands): 19 s on 4 vCPUs (Intel Xeon).", "Together these used 16 vCPU-minutes."]}}